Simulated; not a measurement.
{"material": "amorphous SiO₂/largely crystalline HfO₂ with an oxide layer of 75% W and 25% Pb", "family": "dipole layers between amorphous silica and largely crystalline hafnia", "design": {"dopant": "Pb", "codopant": "W", "share": 75}, "added_cations_1e14_per_cm2": {"Pb": 1.81, "W": 5.44}, "method": "Learned potentials made this structure. NEP89 quenched the two films, and PET-MAD relaxed them, and then, with every mass set to 25 u, melted the middle of the stack at 5000 K, held it at 3200 K for 4.5 ps, cooled it to 1400 K in 9 ps and then to 100 K, and relaxed it. r²SCAN at 500 eV (PAW, Γ point, dipole correction) then relaxed it for up to 12 steps, towards 0.12 eV/Å. Atoms tagged 0 stayed where the potentials put them, and those tagged 2 moved as one body. The undoped stacks' and crystalline oxides' values were calculated beforehand in the DFT code, with the same PAW files. A threshold shift is the vacuum step of a blank, which is the same stack with a layer of HfO₂, less this stack's.", "check_against_measurements": "This method missed its check: for six elements, differences between mean shifts were 0.32 V off, where 0.25 was allowed and predicting no change gives 0.44. That supports a large change's direction, and not its size. The other quantities are unchecked. No measured shift was compared for Pb. No measured shift was compared for W.", "limits": "There is no silicon channel, gate metal or fixed charge, and the layer was put at the interface by hand. The potentials have no explicit long-range electrostatics. PET-MAD's energies favour large dipoles more than r²SCAN's do, so it probably exaggerates differences between layers. The slab's free faces can set its gap. The melt's height is fixed by an assumed volume for each oxide, which the added thickness mostly repeats.", "note": "This is one small glass. Its step scatters from glass to glass by 0.6 to 1.2 V, depending on the layer, so only the mean of many is a prediction. A state's shares are as the DFT code divides it among the atoms, and another division would give other shares.", "zero_of_the_shifts": "The blank only adds HfO₂ to HfO₂, which should shift nothing, yet its vacuum step lies 0.26 ± 0.05 V from that of the stack with no layer, for an unknown cause. So the zero of these shifts is unsure by about that much, and those from the blank were mostly more negative than the measured ones.", "threshold_shift_of_all_cells_V": {"mean": -0.523, "standard_error": 0.065, "cells": 128, "mean_from_the_stack_with_no_layer": -0.258}, "r2SCAN": {"vacuum_step_hafnia_less_silica_eV": 0.203, "slab_gap_eV": 2.928, "highest_filled_state_shares": {"O": 0.94, "Si": 0.0, "Hf": 0.06, "W": 0.0, "Pb": 0.0}, "lowest_empty_state_shares": {"O": 0.39, "Si": 0.0, "Hf": 0.04, "W": 0.56, "Pb": 0.01}, "threshold_shift_V": -0.657, "largest_force_left_eV_per_angstrom": 0.094, "dopants": {"Pb": {"effective_coordination_number": 3.03, "oxygen_bond_angstrom": 2.346, "share_of_its_oxygens_on_Si": 0.14, "share_of_its_oxygens_on_Hf": 0.14}, "W": {"effective_coordination_number": 4.23, "oxygen_bond_angstrom": 1.81, "share_of_its_oxygens_on_Si": 0.04, "share_of_its_oxygens_on_Hf": 0.56}}, "Si_O_Si_bridges": 46, "oxygens_on_one_Si": 4, "O_O_bonds": 0}, "structure_from_the_learned_potentials": {"cell_angstrom": [10.5, 10.5, 31.0], "elements": "O O Si Si Si O O O Si O O Si O O Si O Si O Si Si O O O O O Si O Si O O O O Si O Si Si O O Si O O O O Si O O O O O O Si O O Si O O O O O O Si O Si O Si Si O O O Si Si O O O O O O O Hf O O Hf O Hf O Hf Hf O Hf O Hf Hf O O Hf O O O Hf O O O O O O Hf O O Hf O O Hf O O Hf O Hf O Hf O Hf Hf Hf O Hf O Hf O O O Hf O O O O O O O O O Hf O O Hf W Pb O O O O Pb O W O O O O O O O O O O O O W O W W O W O", "tags": "1110001110011001101110100001111000000010001001111010111100111110101110002211112111212211122112112221222112211121111121111221221112121211221111121111111111111111111111111111", "positions_angstrom": [[5.295, 9.533, 11.066], [9.559, 0.83, 10.759], [0.78, 6.479, 11.242], [5.177, 0.056, 7.053], [10.236, 8.836, 7.439], [8.065, 0.122, 8.752], [3.112, 3.364, 12.376], [2.281, 9.742, 10.227], [7.036, 2.044, 12.18], [1.141, 4.42, 7.832], [4.697, 5.555, 5.872], [1.606, 3.761, 12.787], [7.72, 1.183, 13.369], [2.021, 5.082, 5.468], [1.091, 3.98, 6.266], [1.47, 7.799, 11.876], [4.774, 9.158, 12.562], [6.965, 6.523, 7.016], [9.064, 10.043, 9.879], [4.771, 4.801, 9.63], [1.169, 6.328, 9.681], [5.476, 10.496, 8.616], [8.034, 6.811, 9.4], [4.266, 1.364, 6.654], [8.49, 2.088, 7.023], [3.159, 6.142, 5.998], [2.283, 10.496, 5.682], [5.423, 0.383, 10.178], [1.178, 5.142, 12.059], [1.509, 1.736, 10.53], [5.109, 6.197, 10.398], [9.384, 10.019, 6.643], [2.674, 8.983, 6.196], [4.204, 9.258, 6.774], [2.622, 1.268, 6.666], [8.585, 3.684, 6.68], [8.774, 4.814, 7.86], [2.877, 6.382, 7.585], [2.548, 0.788, 9.763], [6.706, 0.15, 6.447], [2.934, 7.616, 5.314], [1.292, 8.655, 7.028], [0.815, 10.381, 12.333], [8.154, 0.487, 7.174], [1.854, 2.555, 6.088], [8.401, 8.937, 10.882], [3.17, 4.641, 9.475], [5.608, 9.875, 13.705], [5.157, 3.61, 10.639], [9.471, 7.399, 7.246], [4.705, 3.58, 12.201], [7.084, 4.106, 6.089], [7.193, 6.725, 11.922], [0.384, 1.274, 11.585], [6.658, 1.231, 10.806], [4.825, 7.553, 12.681], [10.009, 3.853, 5.833], [5.543, 4.683, 8.236], [3.218, 9.587, 12.702], [9.684, 6.643, 11.445], [8.311, 7.311, 10.895], [5.232, 5.017, 12.778], [1.941, 9.34, 11.767], [2.164, 1.002, 8.226], [5.594, 6.369, 11.944], [2.068, 5.464, 8.649], [7.83, 3.42, 12.003], [4.02, 1.212, 10.257], [5.518, 2.352, 12.871], [8.352, 6.4, 7.878], [6.032, 5.204, 6.762], [10.206, 9.215, 9.02], [9.309, 3.262, 24.041], [1.803, 10.123, 23.422], [5.199, 9.167, 21.064], [5.071, 3.819, 20.927], [10.398, 4.943, 17.472], [10.18, 5.145, 22.022], [3.245, 8.523, 23.871], [10.482, 8.447, 21.568], [6.898, 1.485, 20.129], [2.128, 1.086, 18.922], [9.887, 8.606, 25.686], [5.846, 3.695, 22.83], [1.834, 1.528, 25.347], [3.014, 1.486, 23.684], [8.771, 8.413, 20.386], [4.997, 5.689, 22.854], [4.969, 1.904, 20.072], [4.063, 3.305, 23.837], [8.62, 1.343, 23.836], [0.494, 0.039, 21.653], [1.867, 9.953, 20.162], [6.744, 4.679, 24.582], [5.865, 10.355, 22.759], [0.547, 1.622, 20.024], [9.7, 6.956, 23.8], [7.146, 7.669, 25.612], [5.871, 6.543, 24.661], [6.072, 2.482, 15.678], [9.814, 10.098, 23.546], [1.438, 3.478, 23.548], [1.914, 8.574, 25.501], [6.759, 1.903, 23.149], [9.983, 6.647, 19.788], [0.56, 6.849, 25.261], [1.657, 6.738, 23.562], [7.592, 9.019, 21.937], [5.883, 7.27, 21.649], [2.532, 4.992, 21.793], [1.826, 4.953, 25.57], [3.509, 8.738, 20.085], [7.615, 4.447, 22.059], [4.963, 0.158, 16.275], [8.835, 1.616, 19.865], [9.48, 1.534, 21.96], [8.653, 5.166, 23.802], [4.963, 3.438, 18.288], [8.641, 5.183, 20.488], [9.551, 3.471, 20.16], [1.052, 6.743, 21.535], [2.957, 5.099, 23.862], [0.445, 3.311, 25.242], [4.05, 0.346, 19.139], [8.316, 8.466, 24.207], [9.829, 1.346, 25.529], [6.495, 0.671, 14.854], [4.52, 6.612, 20.265], [1.81, 1.623, 22.068], [7.313, 10.259, 24.205], [0.863, 3.342, 21.337], [9.85, 5.137, 25.582], [1.297, 4.742, 19.84], [5.33, 8.314, 23.424], [7.357, 6.805, 23.209], [2.852, 8.064, 21.945], [3.875, 6.689, 24.922], [4.241, 10.447, 24.109], [7.853, 10.162, 15.936], [5.872, 8.177, 16.361], [3.542, 4.851, 19.976], [2.961, 2.735, 19.796], [7.922, 4.824, 18.546], [0.621, 10.196, 25.135], [4.792, 3.478, 16.484], [0.913, 8.978, 15.522], [2.749, 5.426, 17.949], [4.916, 5.073, 15.916], [9.452, 10.224, 19.968], [7.413, 6.821, 20.447], [8.818, 4.518, 13.603], [8.032, 8.517, 18.38], [7.585, 8.489, 16.648], [3.184, 8.417, 15.357], [1.188, 2.191, 17.436], [1.556, 3.964, 14.384], [8.633, 2.274, 17.843], [8.617, 7.406, 15.766], [2.31, 10.154, 17.175], [0.404, 2.625, 12.52], [0.898, 7.456, 17.25], [1.212, 1.016, 14.893], [1.982, 7.194, 19.735], [4.038, 8.248, 18.168], [3.195, 2.799, 15.98], [1.149, 6.105, 18.38], [4.575, 1.269, 21.922], [3.883, 9.291, 16.723], [8.81, 3.975, 17.24], [7.836, 4.446, 15.864], [1.197, 2.548, 15.674], [9.956, 3.072, 15.624]]}, "structure_after_r2SCAN": {"cell_angstrom": [10.5, 10.5, 31.0], "elements": "O O Si Si Si O O O Si O O Si O O Si O Si O Si Si O O O O O Si O Si O O O O Si O Si Si O O Si O O O O Si O O O O O O Si O O Si O O O O O O Si O Si O Si Si O O O Si Si O O O O O O O Hf O O Hf O Hf O Hf Hf O Hf O Hf Hf O O Hf O O O Hf O O O O O O Hf O O Hf O O Hf O O Hf O Hf O Hf O Hf Hf Hf O Hf O Hf O O O Hf O O O O O O O O O Hf O O Hf W Pb O O O O Pb O W O O O O O O O O O O O O W O W W O W O", "tags": "1110001110011001101110100001111000000010001001111010111100111110101110002211112111212211122112112221222112211121111121111221221112121211221111121111111111111111111111111111", "positions_angstrom": [[5.242, 9.503, 11.079], [9.538, 0.838, 10.739], [0.755, 6.46, 11.262], [5.177, 0.056, 7.053], [10.236, 8.836, 7.439], [8.065, 0.122, 8.752], [3.079, 3.384, 12.401], [2.256, 9.737, 10.224], [6.972, 1.952, 12.277], [1.141, 4.42, 7.832], [4.697, 5.555, 5.872], [1.572, 3.756, 12.84], [7.6, 1.047, 13.463], [2.021, 5.082, 5.468], [1.091, 3.98, 6.266], [1.424, 7.801, 11.866], [4.712, 9.115, 12.574], [6.965, 6.523, 7.016], [9.059, 10.039, 9.88], [4.764, 4.781, 9.63], [1.17, 6.299, 9.702], [5.476, 10.496, 8.616], [8.023, 6.814, 9.392], [4.266, 1.364, 6.654], [8.49, 2.088, 7.023], [3.159, 6.142, 5.998], [2.283, 10.496, 5.682], [5.4, 0.354, 10.196], [1.159, 5.156, 12.126], [1.488, 1.736, 10.518], [5.088, 6.176, 10.392], [9.384, 10.019, 6.643], [2.674, 8.983, 6.196], [4.204, 9.258, 6.774], [2.622, 1.268, 6.666], [8.585, 3.684, 6.68], [8.774, 4.814, 7.86], [2.877, 6.382, 7.585], [2.53, 0.781, 9.769], [6.706, 0.15, 6.447], [2.934, 7.616, 5.314], [1.292, 8.655, 7.028], [0.775, 10.385, 12.303], [8.154, 0.487, 7.174], [1.854, 2.555, 6.088], [8.399, 8.934, 10.878], [3.168, 4.62, 9.449], [5.532, 9.775, 13.758], [5.133, 3.584, 10.631], [9.471, 7.399, 7.246], [4.676, 3.562, 12.196], [7.084, 4.106, 6.089], [7.15, 6.76, 11.905], [0.358, 1.285, 11.57], [6.633, 1.172, 10.86], [4.75, 7.509, 12.665], [10.009, 3.853, 5.833], [5.543, 4.683, 8.236], [3.165, 9.569, 12.712], [9.659, 6.625, 11.431], [8.292, 7.307, 10.895], [5.233, 4.991, 12.764], [1.898, 9.338, 11.764], [2.164, 1.002, 8.226], [5.569, 6.351, 11.94], [2.068, 5.464, 8.649], [7.826, 3.292, 12.139], [4.004, 1.195, 10.253], [5.44, 2.312, 12.862], [8.352, 6.4, 7.878], [6.032, 5.204, 6.762], [10.206, 9.215, 9.02], [9.133, 3.014, 24.138], [1.628, 9.875, 23.519], [5.04, 8.895, 21.149], [4.905, 3.533, 21.03], [10.289, 4.668, 17.542], [9.98, 4.909, 22.116], [3.07, 8.275, 23.967], [10.322, 8.188, 21.673], [6.765, 1.21, 20.179], [1.986, 0.856, 18.997], [9.712, 8.359, 25.782], [5.68, 3.441, 22.945], [1.658, 1.28, 25.444], [2.839, 1.238, 23.781], [8.618, 8.176, 20.503], [4.813, 5.433, 22.956], [4.832, 1.62, 20.148], [3.887, 3.057, 23.933], [8.445, 1.096, 23.933], [0.349, -0.202, 21.746], [1.73, 9.726, 20.267], [6.569, 4.431, 24.678], [5.695, 10.089, 22.864], [0.405, 1.405, 20.082], [9.524, 6.709, 23.896], [6.971, 7.422, 25.709], [5.695, 6.295, 24.757], [5.952, 2.291, 15.68], [9.638, 9.85, 23.642], [1.263, 3.231, 23.644], [1.739, 8.326, 25.597], [6.592, 1.654, 23.237], [9.826, 6.379, 19.86], [0.384, 6.601, 25.357], [1.482, 6.49, 23.659], [7.434, 8.788, 22.034], [5.702, 7.003, 21.748], [2.352, 4.737, 21.892], [1.651, 4.706, 25.667], [3.349, 8.482, 20.18], [7.427, 4.213, 22.142], [4.914, -0.041, 16.409], [8.698, 1.365, 19.93], [9.365, 1.335, 22.054], [8.478, 4.918, 23.898], [4.969, 3.128, 18.348], [8.454, 4.942, 20.577], [9.35, 3.224, 20.248], [0.888, 6.498, 21.644], [2.782, 4.851, 23.958], [0.27, 3.063, 25.338], [3.909, 0.061, 19.188], [8.141, 8.218, 24.304], [9.654, 1.098, 25.626], [6.452, 0.469, 14.981], [4.338, 6.341, 20.37], [1.661, 1.395, 22.134], [7.138, 10.012, 24.302], [0.62, 3.093, 21.471], [9.674, 4.889, 25.678], [1.111, 4.475, 19.949], [5.155, 8.066, 23.52], [7.175, 6.563, 23.304], [2.689, 7.813, 22.039], [3.7, 6.442, 25.019], [4.066, 10.199, 24.205], [7.815, 9.904, 16.003], [5.755, 7.987, 16.459], [3.379, 4.57, 20.122], [2.882, 2.482, 19.765], [7.776, 4.58, 18.6], [0.446, 9.948, 25.232], [4.734, 3.302, 16.574], [0.852, 8.797, 15.678], [2.606, 5.169, 18.094], [4.915, 4.929, 16.115], [9.326, 9.984, 20.104], [7.253, 6.59, 20.542], [8.832, 4.327, 13.782], [7.914, 8.318, 18.484], [7.476, 8.253, 16.748], [3.121, 8.271, 15.457], [1.08, 1.911, 17.446], [1.469, 3.872, 14.439], [8.533, 2.017, 17.896], [8.458, 7.109, 15.892], [2.176, 9.928, 17.266], [0.374, 2.628, 12.504], [0.783, 7.179, 17.322], [1.24, 0.9, 14.868], [1.803, 6.971, 19.832], [3.919, 8.005, 18.257], [3.088, 2.724, 16.084], [1.007, 5.857, 18.502], [4.418, 0.992, 21.987], [3.806, 9.108, 16.855], [8.696, 3.733, 17.325], [7.747, 4.193, 15.927], [1.136, 2.389, 15.715], [9.87, 2.836, 15.634]]}, "run_times": ["melt and quench of 2 cells with the learned potential PET-MAD, 64 runs (172 atoms): 2,232 to 5,396 s each on 4 vCPUs (AMD EPYC, Intel Xeon).", "r²SCAN relaxation, 128 runs (172 atoms): 120 to 1,000 s each on 16 vCPUs (AMD EPYC, Intel Xeon).", "HSE06 single point, 4 runs (172 atoms): 479 to 562 s each on 16 vCPUs (AMD EPYC)."]}